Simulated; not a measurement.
{"formula": "BaAu8Bi3", "space_group": "P3m1", "property": "electric field gradients and quadrupole couplings", "method": {"name": "r²SCAN", "program": "dft", "known_error": "In our tests on 74 crystals, 83 quadrupole couplings of various elements lay typically 10% from the measured ones, and within 25% four times in five, though small ones can be far off."}, "notes": ["Spin–orbit coupling is left out, which can move the gradients at and beside Au and Bi. In our tests it moved some heavy elements' by next to nothing, and Bi's in Bi₂Se₃ by over half."], "caution": "Some of these results are doubtful; see the notes after them.", "structure": {"cell": {"a": 5.727, "c": 9.577}, "sites": [["Ba", "1a", 0, 0, 0], ["Au", "1b", "1/3", "2/3", 0.0652], ["Au", "1b", "1/3", "2/3", 0.5674], ["Au", "3d", 0.166, 0.834, 0.3169], ["Au", "3d", 0.5013, 0.4987, 0.8162], ["Bi", "1a", 0, 0, 0.5926], ["Bi", "1c", "2/3", "1/3", 0.1789], ["Bi", "1c", "2/3", "1/3", 0.5402]], "relaxed_in": "r²SCAN", "starting_structure": "a calculated one from the Alexandria database"}, "values": {"sites": null}, "ground_state": {"method": "r²SCAN", "program": "dft", "energy_above_hull_meV_per_atom": 71, "magnetic_order": "none"}, "notes_on_the_results": {"notes": ["The gradients are for atoms at rest. Vzz is the tensor's principal value of largest size, in 10²¹ V/m², and η its asymmetry. C_Q is the size of eQVzz/h, for ²⁰⁹Bi, which has spin 9/2 and Q = −422 mb (arXiv:2503.19488). A site's number counts its element's sites in the structure's order. None is given as a value, since a gradient at Bi didn't settle.", "At Bi1, Vzz = −19.6 along c and η = 0, so ²⁰⁹Bi has C_Q = 200 MHz and its highest NQR line at 33.3 MHz.", "The gradient at Bi2 didn't settle, since its Vzz of about +0.21 changes by 0.43 on a coarser mesh of k-points.", "At Bi3, Vzz = +9.78 along c (towards a neighbouring Bi) and η = 0, so ²⁰⁹Bi has C_Q = 99.8 MHz and its highest NQR line at 16.6 MHz. A coarser mesh of k-points changes it by 10%.", "By Löwdin's projections, Bi1's p orbital along the axis of Vzz holds 1.19 electrons, and the two across it 1.04 each on average; Bi3's p orbital along the axis of Vzz holds 1.02 electrons, and the two across it 1.03 each on average. These counts move charge from anions to cations, so they compare only between sites with like neighbours, and to about 0.03 electron. In our tests an imbalance of under 0.2 electron followed the gradient poorly.", "Vzz at other sites: Ba −0.60, Au1 −24.9, Au2 −19.7, Au3 −18.7, Au4 −24.9.", "At another element's site that isn't called unsure, a coarser mesh of k-points may change the gradient by up to a quarter, or by 0.04 × 10²¹ V/m² where it is small.", "The remaining notes are on the crystal's structure and ground state.", "Spin–orbit coupling takes the ground state's density of states at the Fermi level from 0.23 to 0.30 per eV per atom."]}, "run_times": {"this_property": ["r²SCAN single point with electric field gradients, 2 runs (12 atoms, 800 eV cutoff): 27 s (450 k-points) and 52 s (847 k-points) on 16 vCPUs (AMD EPYC).", "r²SCAN single point (12 atoms, 450 k-points): 21 s on 16 vCPUs (AMD EPYC).", "Together these used 27 vCPU-minutes."]}}